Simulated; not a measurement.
{"formula": "Ti2MnFeIr2Ga2", "space_group": "P-4m2", "property": "magnetic moments under pressure", "method": {"name": "r²SCAN, from cells of slightly less and more volume with the shape and atoms relaxed, at 0 K", "program": "dft", "known_error": "In our tests of r²SCAN on three strongly magnetic metals, the net moment's fall with pressure was within 12% of the measured one in two of them, but three times too small in YFe₂, and in 29 crystals whose d ln m/d ln V was 1 or more, another meta-GGA found no magnetic order in half, and typically differed by a factor of two in the rest."}, "notes": ["The values leave out spin–orbit coupling.", "The remaining notes are on the crystal's structure and ground state.", "r²SCAN puts the magnetic metals Cr, Fe and Co too low in energy beside many of their compounds, so one that has been made can seem unstable, most of all where that element is among its competing phases.", "r²SCAN can give a metal moments that are too large, or that the real one lacks, and can choose the wrong order."], "values": {"log_moment_slope_with_log_volume": 1.68, "hydrostatic_bulk_modulus_GPa": 169}, "structure": {"cell": {"a": 4.221, "c": 6.305}, "sites": [["Ti", "2g", 0, 0.5, 0.2633], ["Mn", "1a", 0, 0, 0], ["Fe", "1c", 0.5, 0.5, 0.5], ["Ir", "1b", 0.5, 0.5, 0], ["Ir", "1d", 0, 0, 0.5], ["Ga", "2g", 0, 0.5, 0.7438]], "relaxed_in": "r²SCAN", "starting_structure": "a calculated one from the Open Quantum Materials Database"}, "ground_state": {"method": "r²SCAN", "program": "dft", "energy_above_hull_meV_per_atom": 44, "magnetic_order": "ferrimagnetic"}, "notes_on_the_results": {"notes": ["With 2% less and more volume (steps of 0.02 in ln V), and the shape and atoms relaxed, in the same magnetic order, the pressure changes by +3.49 and −3.28 GPa, which is a bulk modulus of 169 GPa. Each 1% of volume changes a by 0.35% and c by 0.29%.", "The integral of the spin density's size, which is 0.88 μB per atom, changes by −3.62% when squeezed and by +3.09% when stretched, so d ln m/d ln V is 1.68. The net moment changes by +0.020 and −0.012 μB per formula unit."]}, "run_times": {"this_property": ["r²SCAN relaxation in a fixed cell, 7 runs (8 atoms, 810 k-points, spin-polarised): from 22 s (3 steps) to 60 s (2 steps) on 16 vCPUs, summing to 4.6 min."]}}